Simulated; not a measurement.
{"formula": "Nb2AlC", "space_group": "P6_3/mmc", "property": "sound speeds, the Debye temperature, and rough estimates of the thermal conductivity", "method": {"name": "Christoffel's equation for sound, starting from the crystal as relaxed in rev-vdW-DF2", "program": "VASP 6.6.1", "run_in": "rev-vdW-DF2", "by_quantity": ["Debye temperature, longitudinal speed of sound, transverse speed of sound: rev-vdW-DF2, from the elastic constants"], "in_general": "The elastic constants, from strained cells in the ground state's own method, give the speeds and the Debye temperature. Cahill's model gives the conductivity of a glass, and Slack's formula a rough one for the crystal, with no scattering calculated and the anharmonicity guessed from Poisson's ratio. In our test on 51 measured crystals, with r²SCAN's elastic constants, Slack's was typically off by a factor of 2.6, either way. The ground state's own program gives the stresses. Our own scripts fit the elastic constants to them, and apply the published formulas."}, "structure": {"cell": {"a": 3.108, "c": 13.888}, "sites": [["Nb", "4f", "1/3", "2/3", 0.5895], ["Al", "2c", "1/3", "2/3", 0.25], ["C", "2a", 0, 0, 0]], "relaxed_in": "rev-vdW-DF2", "starting_structure": "a calculated one from the Materials Project"}, "values": {"longitudinal_sound_speed_of_a_polycrystal_in_km/s": 7.22, "shear_sound_speed_of_a_polycrystal_in_km/s": 4.27, "Debye_mean_of_the_sound_speeds_in_km/s": 4.71, "highest_sound_speed_in_any_direction_in_km/s": 7.47, "lowest_sound_speed_in_any_direction_in_km/s": 3.8, "acoustic_impedance_of_a_polycrystal_in_MRayl": 46.4, "Debye_temperature_from_the_elastic_constants_in_K": 575, "least_lattice_thermal_conductivity_at_300_K_by_Cahill's_model_in_W/(m_K)": 1.19, "lattice_thermal_conductivity_at_300_K_by_Slack's_formula_in_W/(m_K)": null}, "notes_on_the_results": {"notes": ["Sound, from the elastic constants by VASP's rev-vdW-DF2: in a polycrystal 7.22 km/s lengthwise and 4.27 in shear, from a bulk modulus of 180 GPa, a shear modulus of 117 GPa and a density of 6.43 g/cm³. Its acoustic impedance is 46.4 MRayl.", "The three waves' speeds in km/s are 7.04, 4.71 and 4.17 along a; 6.81, 4.71 and 4.71 along c. Over all directions they range from 3.80 to 7.47.", "Debye temperature: 575 K, from a mean speed of 4.71 km/s, which is over the single crystal's directions and weights the slowest waves most.", "Cahill's model gives 1.19 W/(m K) at 300 K for the conductivity that its lattice would have as a glass, which is roughly the least that it could have.", "In rev-vdW-DF2 it is a metal, whose electrons carry and scatter heat, so Slack's estimate is left out."]}, "run_times": {"this_calculation": ["The learned potential PET-OMat, finite-difference Hessian to precondition DFT's relaxation, 4 runs (8 atoms): 8 s each on 4 vCPUs (AMD EPYC), summing to 32 s.", "VASP, rev-vdW-DF2 relaxation in a fixed cell for the elastic constants, 4 runs (8 atoms, 2,420 k-points): from 5.7 min (2 steps) to 28 min (3 steps) on 16 vCPUs, summing to 66 min.", "Together these used 18 vCPU-hours."]}}